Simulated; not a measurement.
{"formula": "Sc2Mo3Si4", "space_group": "Pnma", "property": "surface energy and work function", "of": {"face": "(0 1 0)", "termination": "Si, with Sc at 0.61 Å beneath it as cut"}, "method": {"name": "r²SCAN on a slab", "program": "dft", "known_error": "In our r²SCAN tests, work functions were 0.2 eV too low on average and up to 0.7 (37 faces of 16 crystals), and five elements' mean surface energies within 21% of measurement; compounds' are untested."}, "notes": ["The surface stress is rough: in our test on one face of a metal, it went from 0.8 to 1.9 N/m with the mesh and the thickness.", "The cut breaks 18.1 Sc–Mo (3.15 to 3.49 Å), 18.1 Sc–Si (2.86 to 2.93 Å), 9.0 Mo–Si (2.54 Å), 4.5 Sc–Sc (3.29 Å) and 4.5 Si–Si (2.48 Å) bonds per nm², for the two new faces together.", "The slab is bare and stoichiometric. A learned potential (PET-OMat) chose its cut and starting positions, from which r²SCAN relaxed it. A reconstruction may have been missed, and no other thickness was tried."], "caution": "The crystal's structure or ground state is in some doubt; see the notes after the results.", "values": {"surface_energy_J_per_m2": 2.0, "work_function_eV": 4.44, "tensile_surface_stress_averaged_over_directions_N_per_m": 2.7, "outer_atoms_move_out_from_slab_middle_A": {"Si": 0.03}}, "structure": {"cell": {"a": 6.539, "b": 12.628, "c": 6.774}, "sites": [["Sc", "8d", 0.0032, 0.0929, 0.1697], ["Mo", "4c", 0.1651, 0.25, 0.4943], ["Mo", "8d", 0.1708, 0.6236, 0.3334], ["Si", "4c", 0.0329, 0.25, 0.8749], ["Si", "4c", 0.299, 0.25, 0.1383], ["Si", "8d", 0.1642, 0.0449, 0.5372]], "relaxed_in": "r²SCAN", "starting_structure": "a calculated one from the Materials Project", "slab": {"atoms": 36, "thickness_A": 12.6, "surface_cell": {"a": 6.54, "b": 6.77, "gamma": 90.0}}}, "ground_state": {"method": "r²SCAN", "program": "dft", "energy_above_hull_meV_per_atom": 0, "magnetic_order": "none"}, "notes_on_the_results": {"notes": ["The remaining notes are on the crystal's structure and ground state.", "Learned potentials relaxed some other structures of this formula and put them higher, and DFT didn't calculate them, so one may still be lower."]}, "run_times": {"this_property": ["The learned potential PET-OMat, first guess at the structure, which DFT may not use (36 atoms): 11 s on 4 vCPUs (AMD EPYC).", "The learned potential PET-OMat, screening and relaxations of candidate slabs, 4 runs: from 57 s (at most 112 atoms, 1 face) to 4.8 min (at most 112 atoms, 12 faces) on 16 vCPUs (AMD EPYC), summing to 9.8 min.", "r²SCAN relaxation in a fixed cell, 4 runs (cell with vacuum): from 36 s (36 atoms, 36 k-points, 5 steps) to 2.5 min (72 atoms, 18 k-points, 7 steps) on 16 vCPUs (AMD EPYC), summing to 5.6 min.", "r²SCAN single point, 7 runs: from 26 s (36 atoms, 72 k-points, cell with vacuum) to 1.8 min (72 atoms, 40 k-points, cell with vacuum) on 16 vCPUs (AMD EPYC), summing to 6.9 min.", "Together these used 5.9 vCPU-hours.", "These runs were for 4 cuts of its faces together."]}}